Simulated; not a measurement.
{"formula": "NiIrCu2", "space_group": "P4mm", "property": "electric field gradients and quadrupole couplings", "method": {"name": "r²SCAN", "program": "our DFT code", "known_error": "These runs use our DFT code's usual PAW data, as the ground state did."}, "notes": ["The gradients are for atoms at rest. Vzz is the tensor's principal value of largest size. A coupling is the size of eQVzz/h, for the isotope's tabulated quadrupole moment Q (Stone, IAEA, INDC(NDS)-0833, 2021). A site's number counts its element's sites in the structure's order.", "Spin–orbit coupling is left out, which can move the gradients at and beside Ir. In our tests it moved some heavy elements' by next to nothing, and Bi's in Bi₂Se₃ by over half.", "At Ni, Cu1 and Cu2, a coarser mesh of k-points may change the gradient by up to a quarter, or by 0.04 × 10²¹ V/m² where it is small.", "The gradients are those of the magnetic state, whose order, uneven filling of the orbitals or slight distortion can give a site a gradient or an asymmetry that the structure's symmetry forbids. Where it makes a site's atoms differ, the largest is given. An NQR line leaves out the hyperfine field of that order, which would split it.", "The remaining notes are on the crystal's structure and ground state.", "The magnetic orders were compared without spin–orbit coupling, which is strong on Ir, and can change which is lowest.", "r²SCAN can give a metal moments that are too large, or that the real one lacks, and can choose the wrong order."], "caution": "The crystal's structure or ground state is in some doubt; see the notes after the results.", "structure": {"cell": {"a": 2.654, "c": 6.857}, "sites": [["Ni", "1a", 0, 0, 0], ["Ir", "1b", 0.5, 0.5, 0.2491], ["Cu", "1a", 0, 0, 0.5202], ["Cu", "1b", 0.5, 0.5, 0.7606]], "relaxed_in": "r²SCAN", "starting_structure": "a calculated one from the Alexandria database"}, "values": {"sites": {"Ni": {"Vzz_1e21_V_per_m2": -0.21, "asymmetry": 0.0, "isotope": "61Ni", "quadrupole_coupling_size_MHz": 0.822, "highest_NQR_line_MHz": 0.411}, "Ir": {"Vzz_1e21_V_per_m2": 2.29, "asymmetry": 0.0, "Vzz_axis": "along c", "isotope": "191Ir", "quadrupole_coupling_size_MHz": 45.3, "highest_NQR_line_MHz": 22.6}, "Cu1": {"Vzz_1e21_V_per_m2": 0.09, "asymmetry": 0.0, "isotope": "63Cu", "quadrupole_coupling_size_MHz": 0.461, "highest_NQR_line_MHz": 0.23}, "Cu2": {"Vzz_1e21_V_per_m2": 0.49, "asymmetry": 0.0, "isotope": "63Cu", "quadrupole_coupling_size_MHz": 2.63, "highest_NQR_line_MHz": 1.32}}}, "ground_state": {"method": "r²SCAN", "program": "our DFT code", "energy_above_hull_meV_per_atom": 83, "magnetic_order": "ferromagnetic", "kind_of_order_is_decided_in_this_method": false}, "notes_on_the_results": {"notes": ["By Löwdin's projections in our DFT code, Ir's d orbitals hold 8.05 electrons, and dxy + dx²−y² − (dxz + dyz)/2 − dz² is −0.18, with z along the axis of Vzz. These counts move charge from anions to cations, so they compare only between sites with like neighbours, and to about 0.03 electron. A positive imbalance makes Vzz more positive, but uneven p orbitals, which aren't counted, often outweigh it.", "The gradient at Ir is less sure than the known error says.", "The gradient at Ni is less sure than the known error says. In our repeats of gradients over 0.3 × 10²¹ V/m² that passed our other checks, our DFT code's and VASP's sizes differed by over a quarter at 17 of 48 sites of Ni, against 4% of the sites of most other elements.", "The remaining notes are on the crystal's structure and ground state.", "The magnetic order is undecided, since the lowest states are too close to rank with confidence."]}, "run_times": {"this_property": ["Our DFT code, r²SCAN single point with electric field gradients (4 atoms, 21,142 k-points, spin-polarised): 71 s on 16 vCPUs (Intel Xeon).", "Our DFT code, r²SCAN single point with electric field gradients on a coarser k-mesh as a check (4 atoms, 7,744 k-points, spin-polarised): 4.7 min on 4 vCPUs (Intel Xeon).", "Our DFT code, r²SCAN single point (4 atoms, 4,332 k-points, spin-polarised): 4.0 min on 4 vCPUs (Intel Xeon).", "Together these used 54 vCPU-minutes."]}}